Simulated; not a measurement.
{"formula": "BaCuO2(O2)", "space_group": "P-1", "property": "refractive index and optical absorption", "method": {"name": "r²SCAN by independent particles, moved to HSE06's gap, without excitons, local fields, phonons or spin–orbit coupling", "program": "dft", "known_error": "We have no test on magnets, and in our tests on 54 other crystals with direct gaps over 1.2 eV, it missed the refractive index measured below the gap by 3% on average."}, "notes": ["The onsets share the error of HSE06's gap. We have no test on such magnets, and in our tests on 44 magnetic insulators of 3d metals HSE06 missed the measured gap by 0.7 eV on average.", "Coordinates of k are in the reciprocal axes of the conventional cell.", "The remaining notes are on the crystal's structure and ground state.", "Where the moments lie on non-metals, the gap in r²SCAN can be far narrower than a hybrid functional's.", "r²SCAN can choose the wrong magnetic order, or give one to a crystal that really has none."], "caution": "Some of these results are doubtful; see the notes after them.", "structure": {"cell": {"a": 4.626, "b": 5.967, "c": 6.835, "alpha": 72.58, "beta": 86.85, "gamma": 85.14}, "sites": [["Ba", "2i", 0.22, 0.0949, 0.2058], ["Cu", "2i", 0.1868, 0.3914, 0.6494], ["O", "2i", 0.0675, 0.6947, 0.5058], ["O", "2i", 0.2622, 0.0988, 0.8063], ["O", "2i", 0.3229, 0.6162, 0.1267], ["O", "2i", 0.4649, 0.518, 0.7711]], "relaxed_in": "r²SCAN", "starting_structure": "a calculated one from the Alexandria database"}, "values": {"refractive_index_at_long_wavelengths": 2.14, "electronic_permittivity": 4.6, "refractive_index_at_589_nm": 2.34, "refractive_index_at_589_nm_by_polarisation": {"at 42° from c": 1.95, "nearly perpendicular to the ac plane": 2.27, "at 40° from a": 2.74}, "birefringence_at_long_wavelengths": 0.609, "birefringence_at_589_nm": 0.787, "abbe_number": null, "onset_of_direct_absorption_at_1_per_μm_eV": 2.7, "onset_above_band_gap_eV": 0.12, "onset_of_direct_absorption_at_10_per_μm_eV": 2.8, "direct_absorption_at_589_nm_per_μm": 0, "efficiency_of_an_ideal_solar_cell_0.5_μm_thick_by_direct_absorption_percent": 8.3}, "ground_state": {"method": "r²SCAN", "program": "dft", "energy_above_hull_meV_per_atom": 83, "magnetic_order": "antiferromagnetic"}, "notes_on_the_results": {"notes": ["Every transition is moved up by 1.69 eV, which makes the least direct gap 2.70 eV, as in HSE06. The band gap in HSE06 is 2.58 eV, and without phonons nothing is absorbed between the two.", "The transition across r²SCAN's least direct gap, at a point near k = (−0.12, 0.17, 0.17), is weak: its Kane energy 2|p|²/m is 0.03 eV, as a mean over polarisations. No transition at that point up to 3.0 eV higher has a mean Kane energy of 1 eV.", "Some polarisation reaches 1 per μm at 2.70 eV, and at 2.80 eV all of them do, a spread of 0.10 eV. The first polarisation lies at 46° from c and the last at 30° from a, 90° apart.", "Up to 10 eV, the mean ε₂, smoothed, has 6 peaks, of which the lowest in energy and the most prominent are 7.8 at 3.8 eV, 3.5 at 5.5 eV, 1.6 at 6.4 eV and 3.7 at 8.1 eV.", "The mean index rises by 0.2565 from 656 to 486 nm, for an Abbe number of 5.2, which doesn't count, since the crystal absorbs at or near those wavelengths.", "Sunlight (AM1.5G) offers 5.3 mA/cm² above the band gap of 2.58 eV, of which a film 500 nm thick on a mirror, with no reflection at its front, absorbs 4.0 by direct transitions. With only the radiative loss of a perfect absorber with that gap, a film's efficiency would be 8.3%. That is as uncertain as the absorption near the edge.", "The shift exceeds the gap that it corrects, so the strength of the absorption near the edge is uncertain. Where that absorption is strong, the index is uncertain too, even at long wavelengths. In a magnet one shift for all transitions is crude, and those within an ion's own shell, which colour many such crystals, are missing. Local fields, which are strong in a molecule or a molecular ion, would lower the index most along its bonds, and can halve the birefringence."]}, "run_times": {"this_property": ["HSE06 single point with band energies (12 atoms, 45 k-points, bands at 2 k-points, spin-polarised): 44 s on 16 vCPUs (AMD EPYC).", "r²SCAN single point with independent-particle optics, 2 runs (12 atoms, 240 k-points, spin-polarised): 70 s (1 k-point for the optics, 27 empty bands) and 9.1 min (49 empty bands) on 16 vCPUs (AMD EPYC).", "Together these used 2.9 vCPU-hours."]}}